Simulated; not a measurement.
{"subject": "A step of wet etching: the Ge–O bond of Ge(OGeH₃)₂(OH)–OGeH₃, attacked in water by HF₂⁻, with 3 further water molecules", "context": "The cluster is a free molecule that stands for one site of GeO₂, with no lattice to hold it. The etchant is met in buffered and dilute HF. Clusters and etchants are crossed systematically, so this needn't be a workable etch, and one step's rate isn't a film's etch rate.", "cluster_smiles": "[OH][Ge:1]([O][GeH3])([O][GeH3])[O:2][GeH3]", "etchant_smiles": "[F-:3].F", "numbered_atoms": "1 is the centre, 2 leaves it, and 3 or an atom like it attacks. Protons on N, O, S and halogens are free to move, so the names are of the starting forms.", "total_charge": -1, "method": {"search": "A learned potential (OrbMol-v2), with a correction for the solvent that we fitted to DFT, searched at random for the complexes, intermediates and saddles, with protons passing directly or by way of the other molecules. It kept only paths on which the named etchant breaks the named bond, though a water may bind the centre too, and which leave the cluster's other bonds whole. So an attack by another of the molecules, on another bond or on a capping group may be faster. Most of that search ran on a quicker network that we taught to copy the potential, which then refined the lowest. All structures are closed shells, so no path by way of radicals, or of the solid's own electrons and holes, was searched.", "structures_and_vibrations": "B3LYP-D4 in PySCF, in a C-PCM continuum of water with SMD's radii (but at least 2 Å for metals), then converged the lowest candidates, followed each saddle downhill to both its ends by relaxations in short steps, and gave the vibrations, by differences of its forces. Its basis is def2-SVP on H to F, and def2-TZVP on heavier atoms without the main groups' f functions, with diffuse functions on N, chalcogens and halogens. Every structure, vibration and energy here is from DFT or beyond. ", "energies": "Final energies are single points by PySCF, in the def2-TZVPD basis with density fitting, in SMD's continuum of water at 25 °C, with SMD18's radii for Br and I and at least 2 Å for each metal. Elements past Kr have def2's scalar-relativistic core potentials, and there is no other relativity, no spin–orbit coupling and no counterpoise correction. The second continuum is C-PCM, with 1.2 times the van der Waals radii (1.32 Å for H, and at least 2.4 Å for metals) and no surface tensions. The values in a vacuum are on the same structures. There most ions with two or more negative charges don't bind their last electrons, which only the basis holds in.", "charges_and_bond_orders": "Charges, Wiberg's bond orders (both in intrinsic atomic orbitals) and frontier levels are ωB97M-V's in SMD. Atoms are numbered by their lines in that point's own structure, and angles are in degrees.", "free_energies": "A free energy adds to each method's energy the zero-point and thermal terms of a rigid rotor and harmonic oscillator, with Grimme's free-rotor entropy for soft modes, at 1 mol/L. Each state is the lowest arrangement that was found for it, with no symmetry number or entropy of conformers, so values are for one bond. Changes of conformer and of hydrogen bonds, the moves of protons away from an intermediate's centre or within the reactants' and products' complexes, and a metal's uptake of water are all taken to be fast.", "barriers_and_rates": "The barrier is the largest rise in free energy along the path, from the separate reactants, their complex, or any intermediate that is reached before that rise's top. B3LYP-D4, with estimated thermal terms, judges which minima off the path are so reached. But where such a minimum seemed deep enough to raise the barrier, and its way in lay within about 30 kJ/mol of that top, ωB97M-V at 25 °C settles it for all methods. Every method's barrier is along the path that is lowest by ωB97M-V, which needn't be its own lowest. Rates are Eyring's, with no tunnelling or recrossing. The continuum is that of pure water at 25 °C at every temperature, which is a rough stand-in for a hot or concentrated bath, and its own entropy is counted in the energy. Bringing molecules together costs a gas's entropy here, so a barrier from the separate reactants probably grows too fast with temperature, by roughly 15 kJ/mol in 100 K, and these rates give no reliable activation energy."}, "known_errors": "These calculations missed their check against measurements, in every method. On 31 measured rates of molecules in water, ωB97M-V's barriers are 13 kJ/mol (17%) off on average, which is over a hundredfold in rate. It orders 49 of 53 clearly different pairs of molecules' rates rightly, but its differences are about as far off as the measured ones are large. Against 19 etch rates of Si, Ge and their compounds, each taken as one site's barrier, it's 27 kJ/mol (30%) off, and orders only 16 of 21 clear pairs rightly, so it doesn't predict selectivities. Its 22 activation energies are 30 kJ/mol (51%) too low on average. No molecule tested an oxidation, fluoride's attack on Si, or any bond of Si or Ge but Si–O, and nothing tested HfO₂, ZrO₂, a low-k film or any III–V compound but AlN. In our own tests, three new searches in place of the one, with an earlier and less thorough way of following them up, moved 102 barriers by 4 kJ/mol (6%) on average, 13 of them by over 10, and by at most 26. Converging and vibrating the structures again in a triple-zeta basis on every atom moved 21 smaller cases' barriers by 1.2 kJ/mol (1.4%) on average, and by at most 4. The forces leave out the grid's response. Adding it, on a finer grid, moved 34 structures' free energies by 0.3 kJ/mol on average (0.4% of a typical barrier), and by at most 3.", "separate_reactants": {"about": "The zero of every level is the cluster alone at 1 mol/L, and the etchant together with its waters at 1 mol/L, each in the continuum. The etchant's waters are arranged as in a further search, for forms with fewer hydrogen bonds, whose softer vibrations lower the free energy. ", "cluster": {"centre": "Ge2", "centre's_charge": 1.75, "centre's_neighbours": [{"atoms": "Ge2–O7", "group": "O(Ge), which leaves", "length_ang": 1.76, "bond_order": 0.79, "charge": -0.94, "hydrogen_bonds_accepted": 0}, {"atoms": "Ge2–O1", "group": "OH", "length_ang": 1.778, "bond_order": 0.77, "charge": -0.87, "hydrogen_bonds_accepted": 0, "angle_from_the_leaving_atom": 104}, {"atoms": "Ge2–O3", "group": "O(Ge)", "length_ang": 1.765, "bond_order": 0.77, "charge": -0.95, "hydrogen_bonds_accepted": 0, "angle_from_the_leaving_atom": 112}, {"atoms": "Ge2–O5", "group": "O(Ge)", "length_ang": 1.765, "bond_order": 0.77, "charge": -0.95, "hydrogen_bonds_accepted": 0, "angle_from_the_leaving_atom": 112}], "highest_filled_eV": -10.648, "lowest_empty_eV": 0.566}, "etchant_with_its_waters": {"molecules": "HF₂⁻ + 3 H₂O", "highest_filled_eV": -11.33, "imaginary_modes_counted_as_real_per_cm": ["52i"]}}, "mechanism": "associative: the centre takes a new group, and the bond breaks afterwards", "lowest_path_found": [{"point": "the reactants' complex", "molecules": "Ge₄H₁₀O₄ + HF₂⁻ + 3 H₂O", "free_energy_at_25_C_kJ_per_mol": {"ωB97M-V": 25.3, "PBE0-D3(BJ)": 20.9, "r²SCAN-D4": 16.0, "LC-ωPBE-D3(BJ)": 29.7, "ωB97M-V in C-PCM": 22.5}, "energy_without_thermal_terms_by_ωB97M-V_kJ_per_mol": -57.6, "centre": "Ge2", "centre's_charge": 1.74, "centre's_neighbours": [{"atoms": "Ge2–O7", "group": "O(Ge), which leaves", "length_ang": 1.759, "bond_order": 0.79, "charge": -0.94, "hydrogen_bonds_accepted": 0}, {"atoms": "Ge2–O1", "group": "OH", "length_ang": 1.761, "bond_order": 0.82, "charge": -0.89, "hydrogen_bonds_accepted": 0, "angle_from_the_leaving_atom": 106}, {"atoms": "Ge2–O3", "group": "O(Ge)", "length_ang": 1.775, "bond_order": 0.74, "charge": -0.92, "hydrogen_bonds_accepted": 1, "angle_from_the_leaving_atom": 109}, {"atoms": "Ge2–O5", "group": "O(Ge)", "length_ang": 1.773, "bond_order": 0.75, "charge": -0.92, "hydrogen_bonds_accepted": 1, "angle_from_the_leaving_atom": 112}]}, {"point": "saddle 1", "what": "Between the two ends of its descents, Ge2–F9 forms.", "unstable_mode_per_cm": "84i", "that_mode_mostly_changes": ["Ge2–F9"], "free_energy_at_25_C_kJ_per_mol": {"ωB97M-V": 45.6, "PBE0-D3(BJ)": 50.5, "r²SCAN-D4": 39.0, "LC-ωPBE-D3(BJ)": 54.4, "ωB97M-V in C-PCM": 35.8}, "energy_without_thermal_terms_by_ωB97M-V_kJ_per_mol": -37.7, "centre": "Ge2", "centre's_charge": 1.72, "centre's_neighbours": [{"atoms": "Ge2–O7", "group": "O(Ge), which leaves", "length_ang": 1.761, "bond_order": 0.79, "charge": -0.93, "hydrogen_bonds_accepted": 0}, {"atoms": "Ge2–O1", "group": "OH", "length_ang": 1.786, "bond_order": 0.75, "charge": -0.84, "hydrogen_bonds_accepted": 1, "angle_from_the_leaving_atom": 118}, {"atoms": "Ge2–O3", "group": "O(Ge)", "length_ang": 1.773, "bond_order": 0.74, "charge": -0.92, "hydrogen_bonds_accepted": 1, "angle_from_the_leaving_atom": 116}, {"atoms": "Ge2–O5", "group": "O(Ge)", "length_ang": 1.793, "bond_order": 0.7, "charge": -0.92, "hydrogen_bonds_accepted": 1, "angle_from_the_leaving_atom": 102}, {"atoms": "Ge2–F9", "group": "F", "length_ang": 2.484, "bond_order": 0.13, "charge": -0.64, "hydrogen_bonds_accepted": 1, "angle_from_the_leaving_atom": 81}]}, {"point": "intermediate 1", "what": "an adduct", "molecules": "Ge₄H₁₀O₄F⁻ + HF + 3 H₂O", "free_energy_at_25_C_kJ_per_mol": {"ωB97M-V": 24.0, "PBE0-D3(BJ)": 29.9, "r²SCAN-D4": 11.2, "LC-ωPBE-D3(BJ)": 35.6, "ωB97M-V in C-PCM": 10.7}, "energy_without_thermal_terms_by_ωB97M-V_kJ_per_mol": -63.8, "centre": "Ge2", "centre's_charge": 1.72, "centre's_neighbours": [{"atoms": "Ge2–O7", "group": "O(Ge), which leaves", "length_ang": 1.899, "bond_order": 0.53, "charge": -0.86, "hydrogen_bonds_accepted": 1}, {"atoms": "Ge2–O1", "group": "OH", "length_ang": 1.812, "bond_order": 0.71, "charge": -0.84, "hydrogen_bonds_accepted": 1, "angle_from_the_leaving_atom": 90}, {"atoms": "Ge2–O3", "group": "O(Ge)", "length_ang": 1.794, "bond_order": 0.71, "charge": -0.92, "hydrogen_bonds_accepted": 1, "angle_from_the_leaving_atom": 94}, {"atoms": "Ge2–O5", "group": "O(Ge)", "length_ang": 1.781, "bond_order": 0.75, "charge": -0.93, "hydrogen_bonds_accepted": 0, "angle_from_the_leaving_atom": 90}, {"atoms": "Ge2–F9", "group": "F", "length_ang": 1.913, "bond_order": 0.43, "charge": -0.61, "hydrogen_bonds_accepted": 1, "angle_from_the_leaving_atom": 177}]}, {"point": "saddle 2", "what": "Between the two ends of its descents, H24 moves from F10 to O7.", "unstable_mode_per_cm": "79, which isn't imaginary", "that_mode_mostly_changes": ["O7–H24", "F10–H24"], "free_energy_at_25_C_kJ_per_mol": {"ωB97M-V": 27.3, "PBE0-D3(BJ)": 33.1, "r²SCAN-D4": 14.2, "LC-ωPBE-D3(BJ)": 38.5, "ωB97M-V in C-PCM": 15.8}, "energy_without_thermal_terms_by_ωB97M-V_kJ_per_mol": -59.2, "centre": "Ge2", "centre's_charge": 1.73, "centre's_neighbours": [{"atoms": "Ge2–O7", "group": "O(Ge), which leaves", "length_ang": 1.926, "bond_order": 0.49, "charge": -0.85, "hydrogen_bonds_accepted": 1}, {"atoms": "Ge2–O1", "group": "OH", "length_ang": 1.811, "bond_order": 0.71, "charge": -0.85, "hydrogen_bonds_accepted": 1, "angle_from_the_leaving_atom": 91}, {"atoms": "Ge2–O3", "group": "O(Ge)", "length_ang": 1.78, "bond_order": 0.74, "charge": -0.93, "hydrogen_bonds_accepted": 0, "angle_from_the_leaving_atom": 90}, {"atoms": "Ge2–O5", "group": "O(Ge)", "length_ang": 1.793, "bond_order": 0.72, "charge": -0.92, "hydrogen_bonds_accepted": 1, "angle_from_the_leaving_atom": 92}, {"atoms": "Ge2–F9", "group": "F", "length_ang": 1.887, "bond_order": 0.45, "charge": -0.61, "hydrogen_bonds_accepted": 1, "angle_from_the_leaving_atom": 177}], "other_changing_bonds": [{"atoms": "O7–H24", "length_ang": 1.239, "bond_order": 0.39}, {"atoms": "F10–H24", "length_ang": 1.115, "bond_order": 0.43}]}, {"point": "intermediate 2", "what": "an adduct", "molecules": "Ge₄H₁₁O₄F + F⁻ + 3 H₂O", "free_energy_at_25_C_kJ_per_mol": {"ωB97M-V": 23.8, "PBE0-D3(BJ)": 31.6, "r²SCAN-D4": 12.2, "LC-ωPBE-D3(BJ)": 35.8, "ωB97M-V in C-PCM": 13.0}, "energy_without_thermal_terms_by_ωB97M-V_kJ_per_mol": -68.4, "centre": "Ge2", "centre's_charge": 1.73, "centre's_neighbours": [{"atoms": "Ge2–O7", "group": "OH(Ge), which leaves", "length_ang": 1.986, "bond_order": 0.43, "charge": -0.79, "hydrogen_bonds_accepted": 0}, {"atoms": "Ge2–O1", "group": "OH", "length_ang": 1.788, "bond_order": 0.75, "charge": -0.86, "hydrogen_bonds_accepted": 1, "angle_from_the_leaving_atom": 92}, {"atoms": "Ge2–O3", "group": "O(Ge)", "length_ang": 1.78, "bond_order": 0.74, "charge": -0.93, "hydrogen_bonds_accepted": 0, "angle_from_the_leaving_atom": 85}, {"atoms": "Ge2–O5", "group": "O(Ge)", "length_ang": 1.791, "bond_order": 0.72, "charge": -0.92, "hydrogen_bonds_accepted": 1, "angle_from_the_leaving_atom": 89}, {"atoms": "Ge2–F9", "group": "F", "length_ang": 1.863, "bond_order": 0.47, "charge": -0.62, "hydrogen_bonds_accepted": 0, "angle_from_the_leaving_atom": 177}]}, {"point": "held point 1", "what": "No lower saddle was found for this part, in which Ge2–O7 breaks. In its place this is the structure relaxed with Ge2–O7 held apart, from which DFT falls to the bonded side when it's let go.", "force_left_on_that_bond_eV_per_ang": 0.05, "free_energy_at_25_C_kJ_per_mol": {"ωB97M-V": 39.4, "PBE0-D3(BJ)": 42.4, "r²SCAN-D4": 31.8, "LC-ωPBE-D3(BJ)": 48.5, "ωB97M-V in C-PCM": 38.1}, "energy_without_thermal_terms_by_ωB97M-V_kJ_per_mol": -46.6, "centre": "Ge2", "centre's_charge": 1.8, "centre's_neighbours": [{"atoms": "Ge2–O7", "group": "OH(Ge), which leaves", "length_ang": 3.458, "bond_order": 0, "charge": -0.89, "hydrogen_bonds_accepted": 0}, {"atoms": "Ge2–O1", "group": "OH", "length_ang": 1.751, "bond_order": 0.84, "charge": -0.89, "hydrogen_bonds_accepted": 0, "angle_from_the_leaving_atom": 75}, {"atoms": "Ge2–O3", "group": "O(Ge)", "length_ang": 1.747, "bond_order": 0.81, "charge": -0.94, "hydrogen_bonds_accepted": 0, "angle_from_the_leaving_atom": 76}, {"atoms": "Ge2–O5", "group": "O(Ge)", "length_ang": 1.756, "bond_order": 0.79, "charge": -0.92, "hydrogen_bonds_accepted": 1, "angle_from_the_leaving_atom": 77}, {"atoms": "Ge2–F9", "group": "F", "length_ang": 1.772, "bond_order": 0.6, "charge": -0.59, "hydrogen_bonds_accepted": 0, "angle_from_the_leaving_atom": 177}]}, {"point": "the products' complex", "molecules": "Ge₃H₇O₃F₂⁻ + GeH₄O + 3 H₂O", "free_energy_at_25_C_kJ_per_mol": {"ωB97M-V": 3.8, "PBE0-D3(BJ)": 13.6, "r²SCAN-D4": -4.5, "LC-ωPBE-D3(BJ)": 17.4, "ωB97M-V in C-PCM": -3.7}, "energy_without_thermal_terms_by_ωB97M-V_kJ_per_mol": -86.7, "centre": "Ge2", "centre's_charge": 1.77, "centre's_neighbours": [{"atoms": "Ge2–O7", "group": "OH(Ge), which leaves", "length_ang": 3.81, "bond_order": 0, "charge": -0.86, "hydrogen_bonds_accepted": 1}, {"atoms": "Ge2–O1", "group": "OH", "length_ang": 1.801, "bond_order": 0.73, "charge": -0.88, "hydrogen_bonds_accepted": 0}, {"atoms": "Ge2–O3", "group": "O(Ge)", "length_ang": 1.791, "bond_order": 0.72, "charge": -0.92, "hydrogen_bonds_accepted": 1}, {"atoms": "Ge2–O5", "group": "O(Ge)", "length_ang": 1.788, "bond_order": 0.72, "charge": -0.91, "hydrogen_bonds_accepted": 1}, {"atoms": "Ge2–F9", "group": "F", "length_ang": 1.865, "bond_order": 0.46, "charge": -0.63, "hydrogen_bonds_accepted": 0}, {"atoms": "Ge2–F10", "group": "F", "length_ang": 1.876, "bond_order": 0.46, "charge": -0.62, "hydrogen_bonds_accepted": 1}]}], "barrier": {"at_25_C_kJ_per_mol": {"ωB97M-V": 45.6, "PBE0-D3(BJ)": 50.5, "r²SCAN-D4": 39.0, "LC-ωPBE-D3(BJ)": 54.4, "ωB97M-V in C-PCM": 38.1}, "range_over_the_methods_kJ_per_mol": 16.3, "that_range_as_percent_of_ωB97M-V's_barrier": 36, "by_ωB97M-V_it_runs": "from the separate reactants to saddle 1", "its_parts_by_ωB97M-V_kJ_per_mol": {"energy_in_a_vacuum": -70.2, "the_continuum": 32.5, "zero_point_energy": 15.0, "thermal_enthalpy": -7.2, "minus_T_times_entropy": 75.5}, "the_same_rise_by_the_structures'_B3LYP-D4_kJ_per_mol": 44.9}, "rates": [{"celsius": 25, "barrier_by_ωB97M-V_kJ_per_mol": 45.6, "log10_of_the_rate_per_second_with_1_mol_per_L_of_etchant": {"ωB97M-V": 4.8, "PBE0-D3(BJ)": 4.0, "r²SCAN-D4": 6.0, "LC-ωPBE-D3(BJ)": 3.3, "ωB97M-V in C-PCM": 6.1}, "log10_of_the_dilute_rate_constant_from_the_separate_reactants_by_ωB97M-V_L_per_mol_s": 4.8}, {"celsius": 80, "barrier_by_ωB97M-V_kJ_per_mol": 58.8, "log10_of_the_rate_per_second_with_1_mol_per_L_of_etchant": {"ωB97M-V": 4.2, "PBE0-D3(BJ)": 3.5, "r²SCAN-D4": 5.1, "LC-ωPBE-D3(BJ)": 2.9, "ωB97M-V in C-PCM": 5.3}}], "net_reaction": {"about": "That bond's reaction with the neutral reagent, between separate molecules in the continuum with no explicit water, each at 1 mol/L but for water, which is pure. Against eight measured equilibria, ωB97M-V's net reactions are 28 kJ/mol (109%) too favourable for the four in which HF replaces a borate's OH, and 6 (47%) off on average for the rest. Against the NBS tables (Wagman et al., J. Phys. Chem. Ref. Data 11, Suppl. 2, 1982), ωB97M-V in SMD hydrates a lone HF 14 kJ/mol (43%) too weakly, and a water 4 kJ/mol (16%) too strongly, which by itself makes the side with HF too high.", "smiles": "F + [OH][Ge]([O][GeH3])([O][GeH3])[O][GeH3] >> [OH][GeH3] + [OH][Ge]([F])([O][GeH3])[O][GeH3]", "free_energy_at_25_C_kJ_per_mol": {"ωB97M-V": -26.8, "PBE0-D3(BJ)": -25.2, "r²SCAN-D4": -30.1, "LC-ωPBE-D3(BJ)": -23.2, "ωB97M-V in C-PCM": -22.5}, "energy_without_thermal_terms_by_ωB97M-V_kJ_per_mol": -14.8}, "starts_in_the_search": 10030, "doubts": ["Some of these results are doubtful; see the notes after them."], "series": ["Ge(OH)–OGeH₃, with OH or OGeH₃ on the centre, in which what changes is the number of OGeH₃ groups on the centre", "Ge(OGeH₃)₂(OH)–OGeH₃ with each etchant"], "structures_ang": {"the separate cluster": ["O -1.548 -0.489 -2.768", "Ge -0.684 -0.200 -1.242", "O -0.814 1.510 -0.822", "Ge 0.299 2.519 0.217", "O 1.008 -0.665 -1.431", "Ge 2.173 -1.325 -0.189", "O -1.523 -1.223 -0.080", "Ge -1.664 -1.020 1.730", "H -1.151 -0.009 -3.512", "H -0.377 3.896 0.221", "H 0.344 1.874 1.610", "H 1.679 2.535 -0.457", "H 2.332 -0.262 0.908", "H 3.459 -1.544 -0.996", "H 1.581 -2.634 0.355", "H -0.241 -1.040 2.308", "H -2.496 -2.236 2.153", "H -2.378 0.314 1.994"], "the reactants' complex": ["O 0.956 -1.642 1.633", "Ge -0.389 -0.703 0.994", "O -0.819 -1.245 -0.640", "Ge -2.514 -1.380 -1.325", "O 0.042 1.016 0.928", "Ge -0.811 2.347 -0.005", "O -1.745 -1.012 2.072", "Ge -2.914 0.130 2.883", "F 3.313 -1.311 0.526", "F 3.290 -2.138 -1.624", "O 1.103 -0.756 -2.572", "O 2.275 1.739 -2.085", "O 2.801 1.343 0.664", "H 1.827 -1.499 1.176", "H -3.100 -2.702 -0.808", "H -2.282 -1.383 -2.840", "H -3.307 -0.160 -0.838", "H 0.169 3.520 0.093", "H -1.023 1.850 -1.440", "H -2.138 2.610 0.722", "H -3.932 0.568 1.819", "H -3.545 -0.734 3.983", "H -2.110 1.311 3.443", "H 3.315 -1.762 -0.633", "H 1.863 -1.309 -2.296", "H 0.413 -0.926 -1.891", "H 2.515 1.662 -1.135", "H 1.824 0.886 -2.280", "H 3.085 0.402 0.626", "H 1.839 1.280 0.851"], "saddle 1": ["O -1.898 -0.944 -0.669", "Ge -0.161 -0.548 -0.541", "O 0.158 1.110 0.000", "Ge 1.611 1.613 0.991", "O 0.280 -1.560 0.872", "Ge 1.647 -2.761 0.956", "O 0.925 -1.162 -1.784", "Ge 1.651 -0.264 -3.194", "F -1.070 0.696 -2.490", "F -0.957 3.007 -2.638", "O -0.872 -0.737 3.182", "O -3.170 -0.120 1.715", "O -2.183 2.400 0.845", "H -2.224 -0.418 -1.424", "H 1.292 1.315 2.464", "H 2.815 0.807 0.482", "H 1.732 3.115 0.709", "H 1.338 -3.901 -0.026", "H 1.616 -3.227 2.419", "H 2.952 -2.032 0.605", "H 0.757 -0.480 -4.422", "H 1.820 1.213 -2.816", "H 3.011 -0.964 -3.364", "H -1.004 1.972 -2.558", "H -0.412 0.081 3.424", "H -0.403 -1.049 2.366", "H -2.429 -0.322 2.332", "H -2.845 -0.475 0.859", "H -2.635 1.609 1.210", "H -1.344 2.026 0.497"], "intermediate 1": ["O -1.679 -0.808 -0.672", "Ge -0.425 -0.167 0.469", "O 0.568 1.237 -0.039", "Ge 2.389 1.289 0.046", "O -0.236 -0.825 2.113", "Ge -0.967 -0.191 3.649", "O 0.823 -1.438 -0.186", "Ge 1.556 -2.773 0.824", "F -1.755 1.056 1.100", "F 1.391 -1.510 -2.482", "O -0.943 -0.346 -3.317", "O -2.763 2.694 -0.874", "O -0.439 2.259 -2.407", "H -2.513 -0.334 -0.527", "H 2.692 2.793 0.143", "H 2.959 0.678 -1.242", "H 2.833 0.526 1.302", "H -0.321 -1.085 4.722", "H -0.567 1.282 3.829", "H -2.491 -0.382 3.602", "H 0.424 -3.651 1.373", "H 2.419 -3.535 -0.198", "H 2.416 -2.145 1.927", "H 1.131 -1.468 -1.434", "H -1.325 -0.534 -2.429", "H -0.054 -0.749 -3.238", "H -2.471 2.146 -0.117", "H -2.017 2.607 -1.508", "H -0.018 1.969 -1.565", "H -0.619 1.405 -2.864"], "saddle 2": ["O 0.487 -1.173 -1.577", "Ge 0.574 -0.383 0.050", "O 2.142 -0.031 0.817", "Ge 3.050 -1.070 1.996", "O -0.932 -0.024 0.955", "Ge -1.354 1.611 1.647", "O 0.598 1.362 -0.764", "Ge 1.984 2.551 -0.675", "F 0.549 -2.127 0.769", "F -1.165 1.863 -2.241", "O -2.145 -0.653 -2.625", "O -3.155 -1.276 -0.093", "O -1.670 -3.652 0.221", "H 0.745 -0.519 -2.247", "H 2.149 -1.361 3.207", "H 3.507 -2.356 1.289", "H 4.245 -0.182 2.381", "H -2.338 1.263 2.775", "H -0.068 2.256 2.181", "H -2.023 2.455 0.554", "H 3.232 1.883 -1.268", "H 1.493 3.719 -1.547", "H 2.170 2.971 0.787", "H -0.329 1.637 -1.539", "H -1.312 -1.078 -2.334", "H -1.920 0.301 -2.552", "H -2.407 -0.825 0.366", "H -2.973 -1.064 -1.037", "H -2.301 -2.911 0.083", "H -0.832 -3.186 0.422"], "intermediate 2": ["O 1.777 -0.307 -0.782", "Ge 0.581 -0.136 0.536", "O 0.346 -1.397 1.770", "Ge 0.943 -1.372 3.485", "O -0.491 1.299 0.547", "Ge -0.241 2.788 1.572", "O -0.796 -1.131 -0.492", "Ge -2.133 -2.124 0.318", "F 1.872 0.738 1.557", "F -1.265 -0.508 -2.828", "O 1.787 2.172 -2.182", "O 1.108 -1.509 -3.161", "O -1.032 2.021 -2.087", "H -1.012 -0.847 -1.464", "H 2.473 -1.516 3.483", "H 0.259 -2.604 4.100", "H 0.481 -0.070 4.157", "H -0.153 2.363 3.044", "H -1.516 3.600 1.287", "H 1.017 3.526 1.090", "H -1.513 -3.466 0.711", "H -3.173 -2.256 -0.803", "H -2.641 -1.301 1.504", "H 1.476 -0.830 -1.566", "H 1.926 1.342 -1.678", "H 0.806 2.222 -2.239", "H 0.173 -1.167 -3.149", "H 1.026 -2.474 -3.127", "H -1.155 1.120 -2.477", "H -0.933 1.825 -1.128"], "held point 1": ["O 0.441 2.143 -1.703", "Ge -1.016 1.205 -1.951", "O -0.914 -0.162 -3.033", "Ge 0.472 -1.213 -3.602", "O -1.867 0.814 -0.465", "Ge -3.122 -0.496 -0.167", "O 1.177 -0.944 -0.361", "Ge 0.541 -2.027 0.944", "F -2.065 2.333 -2.827", "F 1.761 1.542 0.412", "O 0.465 0.648 3.965", "O 2.920 0.496 2.547", "O -0.534 1.977 1.708", "H 0.964 1.902 -0.877", "H 0.175 -1.396 -5.098", "H 1.783 -0.461 -3.351", "H 0.361 -2.531 -2.825", "H -2.500 -1.831 -0.592", "H -4.351 -0.122 -1.008", "H -3.367 -0.391 1.341", "H 1.691 -2.359 1.916", "H 0.066 -3.276 0.187", "H -0.612 -1.323 1.677", "H 1.403 -0.043 -0.028", "H 1.362 0.539 3.579", "H -0.031 1.075 3.231", "H 3.046 -0.440 2.329", "H 2.536 0.894 1.724", "H 0.349 1.882 1.275", "H -1.134 1.564 1.052"], "the products' complex": ["O 3.150 1.367 0.848", "Ge 1.508 0.840 0.331", "O 1.189 0.292 -1.344", "Ge 1.324 1.348 -2.829", "O 0.131 0.799 1.471", "Ge -0.838 2.249 2.014", "O -1.230 -1.000 -1.575", "Ge -2.556 0.175 -1.138", "F 1.163 2.618 -0.116", "F 1.944 -0.918 0.822", "O 1.528 -3.399 -0.248", "O -0.848 -1.535 2.462", "O -1.223 -3.099 0.185", "H 3.646 0.597 1.168", "H 1.333 0.322 -3.973", "H 0.097 2.267 -2.900", "H 2.644 2.128 -2.742", "H -1.605 2.830 0.820", "H 0.129 3.263 2.644", "H -1.785 1.638 3.058", "H -2.789 0.095 0.380", "H -2.109 1.576 -1.576", "H -3.773 -0.330 -1.925", "H -0.449 -0.703 2.100", "H -1.269 -2.381 -0.494", "H 1.758 -2.507 0.085", "H 0.552 -3.427 -0.124", "H -0.158 -1.916 3.025", "H -1.124 -2.602 1.030", "H -0.340 -0.586 -1.460"]}, "notes_on_the_results": {"doubts": ["For saddle 2: the surface is so flat that the vibrations don't confirm it as a saddle."]}, "run_times": ["search by a learned potential (OrbMol-v2) plus a model of solvation (30 atoms): 933 s on 32 vCPUs (AMD EPYC).", "convergence of saddles, with the descents to their ends, by B3LYP-D4 in C-PCM water, in PySCF, 4 runs (30 atoms): 529 to 6,621 s each on 16 vCPUs (AMD EPYC, Intel Xeon).", "relaxation of the lowest candidates by B3LYP-D4 in C-PCM water, in PySCF, 5 runs (30 atoms): 639 to 1,018 s each on 16 vCPUs (AMD EPYC).", "vibrations by B3LYP-D4 in C-PCM water, in PySCF, 7 runs (30 atoms): 1,289 to 1,652 s each on 32 vCPUs (AMD EPYC, Intel Xeon).", "search by a learned potential (OrbMol-v2) plus a model of solvation, 3 runs (12 to 18 atoms): 149 to 333 s each on 16 vCPUs (AMD EPYC, Intel Xeon).", "relaxation of the lowest candidates by B3LYP-D4 in C-PCM water, in PySCF, 2 runs (14 to 18 atoms): 326 to 330 s each on 8 vCPUs (AMD EPYC).", "vibrations by B3LYP-D4 in C-PCM water, in PySCF, 2 runs (14 to 18 atoms): 204 to 479 s each on 16 vCPUs (AMD EPYC).", "relaxation of the lowest candidates by B3LYP-D4 in C-PCM water, in PySCF, 3 runs (2 to 12 atoms): 12 to 105 s each on 4 vCPUs (AMD EPYC).", "vibrations by B3LYP-D4 in C-PCM water, in PySCF, 3 runs (2 to 12 atoms): 7 to 189 s each on 4 vCPUs (AMD EPYC).", "search by a learned potential (OrbMol-v2) plus a model of solvation, 2 runs (2 to 6 atoms): 11 to 14 s each on 4 vCPUs (AMD EPYC).", "def2-TZVPD single points in PySCF, in four functionals in SMD water, and in ωB97M-V also in C-PCM and a vacuum, 7 runs (30 atoms): 964 to 1,198 s each on 8 vCPUs (AMD EPYC).", "def2-TZVPD single points in PySCF, in four functionals in SMD water, and in ωB97M-V also in C-PCM and a vacuum, 5 runs (2 to 18 atoms): 11 to 619 s each on 4 vCPUs (AMD EPYC, Intel Xeon)."]}